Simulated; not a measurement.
{"material": "amorphous SiO₂/largely crystalline HfO₂ with an oxide layer of 50% La and 50% Sr", "family": "dipole layers between amorphous silica and largely crystalline hafnia", "design": {"dopant": "La", "codopant": "Sr", "share": 50}, "added_cations_1e14_per_cm2": {"La": 3.63, "Sr": 3.63}, "method": "Learned potentials made this structure. NEP89 quenched the two films, and PET-MAD relaxed them, and then, with every mass set to 25 u, melted the middle of the stack at 5000 K, held it at 3200 K for 4.5 ps, cooled it to 1400 K in 9 ps and then to 100 K, and relaxed it. r²SCAN at 500 eV (PAW, Γ point, dipole correction) then relaxed it for up to 12 steps, towards 0.12 eV/Å. Atoms tagged 0 stayed where the potentials put them, and those tagged 2 moved as one body. The undoped stacks' and crystalline oxides' values were calculated beforehand in the DFT code, with the same PAW files. A threshold shift is the vacuum step of a blank, which is the same stack with a layer of HfO₂, less this stack's.", "check_against_measurements": "This method missed its check: for six elements, differences between mean shifts were 0.32 V off, where 0.25 was allowed and predicting no change gives 0.44. That supports a large change's direction, and not its size. The other quantities are unchecked. Measured with Sr alone, in other stacks: the most negative of five caps of unknown dose (Kirsch et al., Applied Physics Letters, 2008), whose shifts were 0.25 to 0.6 V in size (Sivasubramani et al., VLSI Symposium 2007).", "limits": "There is no silicon channel, gate metal or fixed charge, and the layer was put at the interface by hand. The potentials have no explicit long-range electrostatics. PET-MAD's energies favour large dipoles more than r²SCAN's do, so it probably exaggerates differences between layers. The slab's free faces can set its gap. The melt's height is fixed by an assumed volume for each oxide, which the added thickness mostly repeats.", "note": "This is one small glass. Its step scatters from glass to glass by 0.6 to 1.2 V, depending on the layer, so only the mean of many is a prediction. A state's shares are as the DFT code divides it among the atoms, and another division would give other shares.", "zero_of_the_shifts": "The blank only adds HfO₂ to HfO₂, which should shift nothing, yet its vacuum step lies 0.26 ± 0.05 V from that of the stack with no layer, for an unknown cause. So the zero of these shifts is unsure by about that much, and those from the blank were mostly more negative than the measured ones.", "threshold_shift_of_all_cells_V": {"mean": -0.976, "standard_error": 0.083, "cells": 127, "mean_from_the_stack_with_no_layer": -0.716}, "r2SCAN": {"vacuum_step_hafnia_less_silica_eV": -0.904, "slab_gap_eV": 4.4, "highest_filled_state_shares": {"Si": 0.01, "O": 0.95, "Hf": 0.03, "La": 0.0, "Sr": 0.0}, "lowest_empty_state_shares": {"Si": 0.02, "O": 0.34, "Hf": 0.06, "La": 0.56, "Sr": 0.01}, "threshold_shift_V": -1.498, "largest_force_left_eV_per_angstrom": 0.09, "dopants": {"La": {"effective_coordination_number": 5.24, "oxygen_bond_angstrom": 2.454, "share_of_its_oxygens_on_Si": 0.56, "share_of_its_oxygens_on_Hf": 0.5}, "Sr": {"effective_coordination_number": 4.91, "oxygen_bond_angstrom": 2.506, "share_of_its_oxygens_on_Si": 0.47, "share_of_its_oxygens_on_Hf": 0.59}}, "Si_O_Si_bridges": 42, "oxygens_on_one_Si": 12, "O_O_bonds": 0}, "structure_from_the_learned_potentials": {"cell_angstrom": [10.5, 10.5, 29.0], "elements": "Si O O O O O Si Si Si O O Si O O O O Si O Si O O Si Si O O O Si O O Si O O Si Si O Si O Si O O Si Si Si O O O O O Si O O O O O O O O O Si O O O Si O Si O Si O O O Si O Hf Hf Hf O O O O O O O O O O O O Hf Hf Hf O O Hf Hf Hf O Hf Hf O Hf Hf O O O O O Hf O O O Hf Hf O Hf O O O Hf O Hf O O O O O O O O Hf O O O O O O Hf Hf Hf O Hf O O O O O La O O O Sr O La O O La La O Sr Sr Sr O O", "tags": "111000101110100101011000000101000111100011001001010100101011011010010101222211222112211111121122212121211122111121112212211112222212212122211122111111111111111111", "positions_angstrom": [[7.573, 5.179, 10.893], [8.768, 5.173, 9.768], [4.77, 10.066, 9.905], [1.648, 9.165, 5.494], [3.771, 7.743, 5.116], [7.476, 1.032, 5.757], [3.586, 3.162, 12.367], [8.667, 5.42, 8.17], [1.314, 1.43, 13.762], [2.363, 10.165, 10.51], [6.509, 3.97, 10.506], [5.131, 8.196, 5.903], [0.664, 0.539, 12.513], [7.151, 5.95, 8.05], [3.136, 3.356, 7.059], [0.264, 2.573, 14.114], [9.757, 3.975, 6.148], [6.648, 6.585, 10.766], [4.71, 3.02, 7.031], [4.452, 2.458, 11.154], [1.803, 4.392, 9.212], [0.182, 9.459, 6.11], [2.316, 7.725, 5.812], [6.136, 0.165, 7.779], [9.752, 8.157, 5.773], [8.655, 4.036, 7.336], [6.038, 0.501, 6.22], [10.401, 0.282, 10.057], [9.465, 2.635, 5.342], [1.216, 4.482, 10.772], [4.958, 1.707, 6.093], [1.26, 6.576, 5.393], [10.224, 6.617, 5.958], [3.636, 9.18, 10.6], [7.41, 3.037, 15.04], [5.664, 2.646, 10.088], [10.185, 7.091, 13.481], [5.891, 5.716, 7.061], [1.317, 1.88, 8.361], [0.708, 3.971, 6.865], [6.248, 10.397, 9.379], [7.317, 1.442, 14.886], [0.189, 0.71, 8.52], [9.818, 6.382, 7.529], [6.932, 8.391, 12.597], [0.458, 9.828, 7.686], [9.933, 0.17, 5.394], [6.645, 1.327, 10.096], [9.016, 1.282, 6.11], [8.058, 4.992, 12.394], [6.062, 6.858, 5.887], [8.995, 7.574, 11.097], [9.345, 1.273, 7.731], [4.539, 5.926, 7.953], [3.577, 7.705, 9.791], [2.402, 7.455, 7.422], [0.747, 6.022, 11.169], [9.585, 5.311, 5.22], [0.892, 10.142, 11.192], [4.52, 4.044, 13.323], [4.741, 8.423, 7.474], [0.737, 8.598, 11.593], [10.398, 7.23, 11.893], [5.104, 2.772, 8.576], [7.452, 8.039, 11.12], [5.697, 9.625, 5.397], [1.774, 3.389, 7.93], [2.656, 4.35, 11.655], [5.662, 4.224, 6.462], [1.638, 0.416, 14.985], [3.788, 7.325, 8.229], [7.189, 9.181, 9.956], [4.433, 4.514, 23.444], [7.933, 9.767, 23.462], [6.183, 1.85, 22.347], [7.933, 0.735, 22.07], [2.567, 7.277, 20.188], [6.084, 5.842, 16.568], [6.185, 8.472, 23.832], [4.434, 3.261, 21.859], [7.937, 8.516, 21.877], [4.621, 6.878, 14.115], [0.501, 9.983, 17.839], [6.181, 5.662, 23.877], [6.18, 0.416, 23.883], [6.146, 0.595, 15.709], [2.792, 9.708, 19.376], [4.434, 2.918, 19.57], [4.409, 8.635, 19.814], [6.421, 6.141, 18.524], [0.96, 7.461, 17.977], [4.433, 0.734, 22.062], [9.648, 6.361, 18.211], [2.486, 6.064, 18.472], [4.433, 9.768, 23.459], [0.933, 0.735, 22.063], [0.933, 4.516, 23.45], [7.726, 3.278, 19.687], [4.436, 8.514, 21.876], [7.642, 9.627, 16.432], [7.932, 4.514, 23.448], [5.883, 4.351, 19.216], [2.683, 0.418, 23.88], [7.867, 7.646, 18.119], [6.276, 7.261, 20.261], [2.96, 4.42, 19.491], [2.685, 7.104, 22.356], [9.68, 3.222, 23.823], [0.612, 5.002, 18.732], [8.357, 2.393, 18.078], [1.152, 3.272, 19.71], [0.921, 8.82, 19.625], [9.686, 8.475, 23.833], [7.861, 8.89, 19.795], [9.724, 2.335, 20.226], [8.083, 10.243, 18.242], [7.934, 5.99, 22.064], [9.682, 1.853, 22.351], [4.248, 2.426, 17.724], [9.685, 7.105, 22.358], [2.685, 5.663, 23.877], [2.66, 1.988, 20.215], [6.009, 9.714, 19.655], [9.721, 7.447, 20.084], [3.136, 5.749, 16.614], [2.684, 3.223, 23.815], [0.929, 3.262, 21.866], [9.684, 0.418, 23.884], [2.683, 1.851, 22.346], [7.933, 3.262, 21.862], [4.504, 7.215, 18.311], [9.683, 5.663, 23.878], [0.935, 5.987, 22.063], [0.761, 2.205, 18.063], [0.934, 8.513, 21.876], [9.718, 0.907, 18.626], [0.933, 9.769, 23.458], [6.184, 7.105, 22.356], [6.182, 3.22, 23.816], [4.465, 7.219, 16.066], [6.202, 2.04, 20.239], [2.767, 2.006, 13.162], [4.435, 5.987, 22.059], [2.683, 8.475, 23.83], [3.976, 8.689, 12.081], [4.421, 6.22, 12.125], [9.386, 5.719, 16.344], [0.217, 3.332, 11.091], [8.643, 0.724, 15.581], [5.082, 3.724, 15.806], [8.247, 5.153, 19.042], [5.388, 9.724, 13.752], [9.751, 10.026, 20.126], [9.051, 8.484, 15.671], [0.869, 8.764, 15.649], [8.123, 6.611, 14.616], [6.235, 8.427, 15.601], [2.719, 0.633, 17.347], [9.689, 3.268, 16.156], [8.973, 2.537, 12.373], [3.216, 8.76, 16.026], [7.063, 0.946, 13.355]]}, "structure_after_r2SCAN": {"cell_angstrom": [10.5, 10.5, 29.0], "elements": "Si O O O O O Si Si Si O O Si O O O O Si O Si O O Si Si O O O Si O O Si O O Si Si O Si O Si O O Si Si Si O O O O O Si O O O O O O O O O Si O O O Si O Si O Si O O O Si O Hf Hf Hf O O O O O O O O O O O O Hf Hf Hf O O Hf Hf Hf O Hf Hf O Hf Hf O O O O O Hf O O O Hf Hf O Hf O O O Hf O Hf O O O O O O O O Hf O O O O O O Hf Hf Hf O Hf O O O O O La O O O Sr O La O O La La O Sr Sr Sr O O", "tags": "111000101110100101011000000101000111100011001001010100101011011010010101222211222112211111121122212121211122111121112212211112222212212122211122111111111111111111", "positions_angstrom": [[7.629, 5.226, 10.871], [8.813, 5.169, 9.752], [4.982, 10.006, 10.051], [1.648, 9.165, 5.494], [3.771, 7.743, 5.116], [7.476, 1.032, 5.757], [3.698, 3.133, 12.282], [8.667, 5.42, 8.17], [1.485, 1.429, 13.648], [2.504, 10.235, 10.401], [6.525, 4.046, 10.476], [5.131, 8.196, 5.903], [0.831, 0.503, 12.439], [7.151, 5.95, 8.05], [3.136, 3.356, 7.059], [0.502, 2.646, 13.906], [9.757, 3.975, 6.148], [6.768, 6.668, 10.733], [4.71, 3.02, 7.031], [4.553, 2.417, 11.09], [1.907, 4.419, 9.162], [0.182, 9.459, 6.11], [2.316, 7.725, 5.812], [6.136, 0.165, 7.779], [9.752, 8.157, 5.773], [8.655, 4.036, 7.336], [6.038, 0.501, 6.22], [10.448, 0.278, 10.05], [9.465, 2.635, 5.342], [1.303, 4.464, 10.701], [4.958, 1.707, 6.093], [1.26, 6.576, 5.393], [10.224, 6.617, 5.958], [3.723, 9.187, 10.604], [7.615, 3.176, 14.833], [5.758, 2.668, 10.045], [10.448, 7.127, 13.33], [5.891, 5.716, 7.061], [1.317, 1.88, 8.361], [0.708, 3.971, 6.865], [6.376, 10.417, 9.362], [7.43, 1.596, 14.633], [0.189, 0.71, 8.52], [9.818, 6.382, 7.529], [7.176, 8.591, 12.46], [0.458, 9.828, 7.686], [9.933, 0.17, 5.394], [6.771, 1.378, 10.014], [9.016, 1.282, 6.11], [8.146, 5.049, 12.357], [6.062, 6.858, 5.887], [9.157, 7.584, 10.983], [9.345, 1.273, 7.731], [4.539, 5.926, 7.953], [3.622, 7.73, 9.784], [2.402, 7.455, 7.422], [0.888, 6.017, 11.043], [9.585, 5.311, 5.22], [1.035, 10.154, 11.095], [4.628, 4.066, 13.184], [4.741, 8.423, 7.474], [0.936, 8.589, 11.402], [10.577, 7.248, 11.744], [5.104, 2.772, 8.576], [7.63, 8.113, 11.012], [5.697, 9.625, 5.397], [1.774, 3.389, 7.93], [2.708, 4.275, 11.604], [5.662, 4.224, 6.462], [1.776, 0.432, 14.876], [3.788, 7.325, 8.229], [7.401, 9.218, 9.803], [4.89, 4.566, 23.102], [8.39, 9.818, 23.12], [6.639, 1.902, 22.005], [8.39, 0.786, 21.727], [3.021, 7.317, 19.848], [6.567, 5.934, 16.257], [6.641, 8.524, 23.489], [4.89, 3.313, 21.517], [8.393, 8.568, 21.534], [5.249, 6.757, 13.9], [0.954, 10.001, 17.567], [6.637, 5.713, 23.534], [6.636, 0.467, 23.541], [6.357, 0.713, 15.532], [3.256, 9.741, 19.036], [4.875, 2.962, 19.236], [4.876, 8.684, 19.48], [6.886, 6.179, 18.218], [1.407, 7.495, 17.631], [4.89, 0.786, 21.72], [10.09, 6.398, 17.908], [2.915, 6.104, 18.16], [4.889, 9.82, 23.116], [1.389, 0.787, 21.72], [1.389, 4.567, 23.107], [8.167, 3.304, 19.356], [4.892, 8.565, 21.533], [7.993, 9.808, 16.105], [8.388, 4.566, 23.105], [6.332, 4.372, 18.836], [3.139, 0.47, 23.538], [8.33, 7.658, 17.83], [6.703, 7.304, 19.928], [3.41, 4.467, 19.162], [3.141, 7.156, 22.014], [10.136, 3.274, 23.48], [1.068, 5.042, 18.401], [8.785, 2.382, 17.769], [1.606, 3.315, 19.371], [1.376, 8.865, 19.302], [10.142, 8.526, 23.49], [8.333, 8.932, 19.456], [10.177, 2.387, 19.896], [8.592, 10.268, 17.903], [8.39, 6.041, 21.722], [10.139, 1.904, 22.009], [4.616, 2.479, 17.405], [10.141, 7.157, 22.015], [3.141, 5.714, 23.535], [3.106, 2.031, 19.879], [6.474, 9.746, 19.258], [10.183, 7.496, 19.758], [3.564, 5.813, 16.287], [3.141, 3.274, 23.472], [1.385, 3.314, 21.523], [10.14, 0.469, 23.541], [3.14, 1.903, 22.003], [8.389, 3.314, 21.52], [4.946, 7.271, 17.967], [10.139, 5.714, 23.535], [1.391, 6.039, 21.721], [1.199, 2.253, 17.732], [1.39, 8.564, 21.533], [10.194, 0.943, 18.336], [1.389, 9.821, 23.116], [6.64, 7.156, 22.013], [6.638, 3.272, 23.474], [4.9, 7.296, 15.793], [6.642, 2.078, 19.901], [2.97, 1.935, 13.091], [4.891, 6.039, 21.716], [3.14, 8.526, 23.487], [3.963, 8.673, 12.1], [4.503, 6.196, 12.019], [9.77, 5.836, 16.046], [0.266, 3.329, 10.924], [8.837, 0.863, 15.112], [5.334, 3.889, 15.566], [8.7, 5.167, 18.72], [5.519, 9.828, 13.603], [10.208, 10.074, 19.84], [9.389, 8.654, 15.368], [1.161, 8.698, 15.312], [8.264, 6.715, 14.434], [6.595, 8.532, 15.387], [3.13, 0.666, 17.007], [9.958, 3.382, 15.898], [9.098, 2.575, 12.293], [3.714, 8.844, 15.469], [7.026, 1.178, 13.115]]}, "run_times": ["melt and quench of 2 cells with the learned potential PET-MAD, 64 runs (162 atoms): 2,197 to 5,242 s each on 4 vCPUs (AMD EPYC, Intel Xeon).", "r²SCAN relaxation, 128 runs (162 atoms): 117 to 1,333 s each on 16 vCPUs (AMD EPYC, Intel Xeon).", "HSE06 single point, 4 runs (162 atoms): 443 to 691 s each on 16 vCPUs (AMD EPYC)."]}